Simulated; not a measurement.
{"formula": "SrAg2Si2", "space_group": "I4/mmm", "property": "thermal expansion", "method": {"name": "the quasi-harmonic approximation to first order (Grüneisen's relation), by finite displacements in r²SCAN", "program": "The DFT code for the forces and stresses, with our own scripts for the phonons and their sums", "known_error": "In our test of r²SCAN on 24 metals, mostly elements, the mean coefficient near 300 K was typically 10% from the measured one, and nine in ten were within 27%, while along an axis r²SCAN and PBEsol differed by up to 7 × 10⁻⁶/K in seven metals, and by 17 in a layered one."}, "notes": ["The phonons are frozen waves at 2 special wavevectors, in supercells of up to 20 atoms, with the crystal pulled and pushed by up to 0.8%.", "The modes and the stiffness are kept as at 0 K, so above 300 K a real crystal's coefficient usually rises further than these do.", "The full quasi-harmonic approximation, which lets the crystal soften as it swells, is no surer than the first order. Here the full approximation takes each frequency as a straight line in the strain. In our test on seven cubic crystals, a fifth to a third of its rise over the first-order value came from that simplification.", "The middle third of the modes may mix unlike ones, so its mean frequency may be that of none of them.", "In our test, a finer set of wavevectors typically moved the Grüneisen parameter of a group of modes by under 0.1, but by up to 0.4, and its mean frequency by up to 6%.", "The listed modes are at the volume of 0 K, and their Grüneisen parameters are for pressure from all sides. A single mode's is less sure than a group's, above all at a low frequency.", "In a metal the axes are much less sure than their mean.", "Left out are defects, melting and other changes of phase, and any anharmonicity beyond the modes' shift with strain.", "A mean coefficient is over the directions, and at one temperature unless a range is named. The bulk moduli are Reuss's bound. Those at 0 and 300 K are the static lattice's at those temperatures' volumes, so they have only the softening that comes from swelling. The modes are grouped by frequency, and their Grüneisen parameters are weighted by heat capacity. Those, the thermal pressures and any compliances are at the volume of 0 K with zero-point motion, and the mean coefficient is the thermal pressure over three times the modulus there.", "Wavevectors q are in the reciprocal axes of the conventional cell."], "caution": "Some of these results are doubtful; see the notes after them.", "structure": {"cell": {"a": 4.386, "c": 10.506}, "sites": [["Sr", "2a", 0, 0, 0], ["Ag", "4d", 0, 0.5, 0.25], ["Si", "4e", 0, 0, 0.3891]], "relaxed_in": "r²SCAN", "starting_structure": "a measured one from the Crystallography Open Database"}, "values": {"mean_linear_expansion_at_300_K_1e-6_per_K": 16.9, "expansion_by_axis_at_300_K_1e-6_per_K": {"a": 22, "b": 22, "c": 6.5}, "thermal_pressure_by_axis_at_300_K_MPa_per_K": {"a": 4.0, "b": 4.0, "c": 3.3}, "compliances_at_0_K_per_TPa": {"S11 + S12": 8.15, "S13": -3.2, "S33": 9.77}, "mean_linear_expansion_by_temperature_1e-6_per_K": {"100 K": 12.2, "200 K": 15.9, "300 K": 16.9, "400 K": 17.3, "500 K": 17.6, "700 K": 17.8, "1000 K": null, "1300 K": null}, "mean_linear_expansion_from_300_to_1000_K_1e-6_per_K": null, "fully_quasi_harmonic_expansion_at_300_K_1e-6_per_K": 18.9, "mean_gruneisen_parameter_at_300_K": 1.98, "mean_frequency_by_third_of_the_modes_cm-1": {"lowest": 80, "middle": 135, "highest": 270}, "gruneisen_parameter_by_third_of_the_modes": {"lowest": 2.2, "middle": 2.0, "highest": 1.7}, "part_of_mean_expansion_by_third_of_the_modes_1e-6_per_K": {"lowest": 6.7, "middle": 5.7, "highest": 4.5}, "thermal_pressure_at_300_K_MPa_per_K": 3.8, "zero_point_swelling_percent_of_volume": 0.58, "volume_at_300_K_Å3_per_atom": 20.55, "density_at_300_K_g_per_cm3": 5.81, "static_bulk_modulus_GPa": 77, "bulk_modulus_at_0_K_GPa": 75, "bulk_modulus_at_300_K_GPa": 72, "heat_capacity_at_constant_pressure_at_300_K_J_per_K_mol_atoms": 24.3, "specific_heat_at_300_K_J_per_g_K": 0.338, "electrons_part_of_heat_capacity_J_per_K_mol_atoms": 0.2, "calculated_wavevectors": [{"at": "q = (1/4, 0, 3/4)", "percent_of_zone": 50.0, "modes_as_cm-1_and_gruneisen_parameter": [[62, 1.7], [67, 2.0], [80, 2.6], [89, 2.3], [93, 2.4], [96, 2.1], [113, 2.0], [119, 1.9], [126, 2.0], [218, 1.9], [229, 2.02], [236, 1.72], [243, 1.65], [245, 1.7], [394, 1.6]]}, {"at": "q = (1/2, 1/4, 1/4)", "percent_of_zone": 50.0, "modes_as_cm-1_and_gruneisen_parameter": [[74, 2.5], [78, 2.5], [82, 2.4], [87, 2.2], [90, 1.8], [95, 2.4], [119, 1.8], [124, 1.8], [129, 1.9], [214, 1.97], [231, 2.04], [232, 1.87], [242, 1.56], [253, 1.46], [399, 1.56]]}]}, "measured": ["Measured: density 5.94 g/cm³ (ThCr2Si2 type, X-ray density, X-ray diffraction).", "Measured: volume 20.11 Å³/atom (diffraction)."], "ground_state": {"method": "r²SCAN", "program": "dft", "energy_above_hull_meV_per_atom": 9, "magnetic_order": "none"}, "notes_on_the_results": {"notes": ["The wavevectors were chosen by the learned potentials PET-OMAD and PET-MAD, which give 18.5 and 16.8 × 10⁻⁶/K for the mean coefficient at 300 K, on structures that the potentials relaxed and DFT didn't. In our tests such a set typically missed a denser one's mean coefficient by 1%, and one time in ten by 4%, and an axis by three times as much.", "By 1000 K its length along an axis has changed by over 1.7%, beyond which this first-order theory isn't trusted. At face value, and if the crystal stays solid, its mean coefficients in 10⁻⁶/K are 17.9 at 1000 K, 18.0 at 1300 K and an average of 17.6 from 300 to 1000 K, none of which is counted as a result.", "No mode at these wavevectors has a negative Grüneisen parameter.", "In DFT the crystal has no imaginary mode at the wavevectors that were calculated for these numbers, near the volume that zero-point motion gives it. The electrons are smeared by 0.25 eV, which can hide an instability that comes from states near the Fermi level. The crystal is stable throughout the zone in the learned potentials PET-OMAD, PET-MAD and PET-OMat, on structures that the potentials relaxed and DFT didn't.", "A separate calculation of its harmonic spectrum, by frozen waves, found no imaginary mode at its own wavevectors."]}, "run_times": {"this_property": ["The learned potential PET-OMAD, relaxation, and quasi-harmonic phonons in supercells (5-atom unit cell): 70 s on 4 vCPUs (AMD EPYC).", "The learned potential PET-MAD, relaxation, and quasi-harmonic phonons in supercells (5-atom unit cell): 77 s on 4 vCPUs (AMD EPYC).", "The learned potential PET-OMat, relaxation, and quasi-harmonic phonons in supercells (5-atom unit cell): 69 s on 4 vCPUs (AMD EPYC).", "r²SCAN single point, 12 runs (5 atoms, 864 k-points): 13 to 17 s each on 4 vCPUs (AMD EPYC), summing to 2.9 min.", "r²SCAN single point, 52 runs (20 atoms): from 27 s (72 k-points) to 48 s (96 k-points) on 16 vCPUs (AMD EPYC), summing to 29 min.", "Together these used 8.3 vCPU-hours."]}}